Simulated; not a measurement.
{"formula": "Pt2NiSn", "space_group": "I4/mmm", "property": "magnetic ground state among collinear orders", "method": {"name": "r²SCAN", "program": "dft", "known_error": "On metals of V to Ni other than oxides and halides in our tests, it told rightly whether a magnet has a net moment or is an antiferromagnet in 82 of 96, made strong magnets' net moments 14% too large on average, and gave moments to 13 of 22 that have no magnetic order. Its competing phases and elements may have used any of our builds. Put on one zero, their energies agreed within 0.13 meV per atom in nine of ten, but about one magnetic run in fifty ended in another state."}, "notes": ["The moments are spins alone, and a site's is that within a sphere whose radius is about 0.4 of its atom's shortest bond.", "The values with spin–orbit coupling rest on a further run, with no atom moved and the spins started along c. All the others leave it out.", "Plain r²SCAN's moments in the antiferromagnetic metals that we tested were about right where the measured ones are large, but 1 to 2 μB too high where those are about 2 μB or less. Plain r²SCAN also gives moments, small or large, to many metals that have no magnetic order."], "caution": "Some of these results are doubtful; see the notes after them.", "structure": {"cell": {"a": 4.003, "c": 7.567}, "sites": [["Pt", "4d", 0, 0.5, 0.25], ["Ni", "2a", 0, 0, 0], ["Sn", "2b", 0, 0, 0.5]], "relaxed_in": "r²SCAN", "starting_structure": "a calculated one from the Alexandria database"}, "values": {"magnetic_order": "antiferromagnetic", "kind_of_order_is_decided_in_this_method": false, "net_moment_μB_per_formula_unit": 0.0, "site_moments_μB": {"Ni": [0.38, -0.38]}, "with_spin_orbit": {"sizes_of_spin_moments_μB": {"Ni": 0.45}}, "without_it_on_the_same_k_points": {"sizes_of_spin_moments_μB": {"Ni": 0.48}}, "list_of_orders": [{"order": "the ground state's order (spins opposed in none of the Ni–Ni pairs at 4.00 Å and all at 4.73 Å)", "energy_meV_per_magnetic_atom": -1.7}, {"order": "no moments", "energy_meV_per_magnetic_atom": 0}]}, "ground_state": {"method": "r²SCAN", "program": "dft", "energy_above_hull_meV_per_atom": 60}, "notes_on_the_results": {"notes": ["By their coarse meshes of k-points, the list's energies can be several meV off.", "Another structure of this formula, one built by analogy with a form of Pt₂NiGe, in space group P4/mmm, lies 40 meV per atom below the crystal.", "The magnetic order is undecided, since the lowest states are too close to rank with confidence. The values are for one of them. Spins are parallel out to 4.00 Å, and opposed in all of the Ni–Ni pairs at 4.73 Å and in none at 5.66 Å. The spins form alternating (001) layers, 3.8 Å apart. Only some starts reach its moments, and DFT often gives such a metal moments that the real one lacks, so this one's may not be real.", "This is the lowest state found from seven collinear starts. The list's distances and energies, per Ni, are from rougher runs with fewer k-points, on the structure relaxed from parallel spins. With the full k-points, and relaxed only where that promised a gain, this state lies 4.0 meV per Ni below the state without moments. Relaxing this order promised next to no gain, so its structure is the one to which the parallel start relaxed."]}}